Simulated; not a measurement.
{"formula": "La4Si2O7S3", "space_group": "I4_1/amd", "property": "vacancy", "of": {"defect": "Si vacancy", "charge": 0}, "method": {"name": "r²SCAN supercell, relaxed in a fixed cell", "program": "dft", "known_error": "In 25 pure metals the vacancy's energy was 0.3 eV from the measured one on average and up to 1.1 eV off, and five vacancies other than O's in compounds with a gap were 0.2 to 1.1 eV too low; no alloy or metallic compound was checked, and of magnetic compounds only two oxides, whose O vacancies were 0.3 and 0.9 eV too high."}, "notes": ["Only the neutral defect was calculated, though in a crystal with a gap a charged one may cost less.", "The remaining notes are on the crystal's structure and ground state.", "The gap in r²SCAN is typically 20 to 30% too narrow, by our tests."], "values": {"formation_energy_with_its_atom_put_in_its_element_eV": null, "element_as": null, "change_of_net_moment_muB": null}, "structure": {"origin_choice": 2, "cell": {"a": 12.159, "c": 14.443}, "sites": [["La", "16g", 0.1709, 0.4209, 0.875], ["La", "16h", 0, 0.0124, 0.3424], ["Si", "16h", 0, 0.1266, 0.0977], ["O", "8e", 0, 0.25, 0.1435], ["O", "16h", 0, 0.0264, 0.1742], ["O", "32i", 0.1164, 0.11, 0.044], ["S", "4a", 0, 0.75, 0.125], ["S", "4b", 0, 0.25, 0.375], ["S", "16f", 0.3506, 0, 0]], "relaxed_in": "r²SCAN", "starting_structure": "a measured one from the Crystallography Open Database"}, "ground_state": {"method": "r²SCAN", "program": "dft", "energy_above_hull_meV_per_atom": 0, "magnetic_order": "none"}, "notes_on_the_results": {"notes": ["Its energy isn't settled. Of the 33 atoms over 5.0 Å away, it moves 1 by more than the 0.5 Å that is allowed. The largest such move is La's 0.52 Å, so the supercell may be too small for it, or the crystal unstable. In a supercell of 64 atoms that repeats every 11.2 Å, the calculation gave 9.83 eV for the vacancy, against Si (space group Fd-3m). That is after 0.82 eV was taken off, by an estimate, for electrons or holes that crowd the bands. A lone vacancy's energy in this crystal may be very different, so nothing here counts as a value. A learned potential (PET-OMat) gave DFT its first guess. Nine further starting structures for DFT had a new bond or two between the vacancy's anions, or one anion moved into the empty site. Those gave no clearly lower form."]}, "run_times": {"this_property": ["The learned potential PET-OMat, relaxations of a supercell with a vacancy (63 atoms, 1 defect position): 1.9 min on 16 vCPUs (AMD EPYC).", "r²SCAN relaxation in a fixed cell, 19 runs (2×2×2 k-mesh): from 28 s (63 atoms, 9 steps) to 3.8 min (63 atoms, spin-polarised, 18 steps) on 16 vCPUs, summing to 32 min.", "r²SCAN single point, 27 runs: from 16 s (64 atoms, 16 k-points) to 99 s (63 atoms, 2×2×2 k-mesh, spin-polarised) on 16 vCPUs, summing to 23 min.", "r²SCAN single point (64 atoms, 2×2×2 k-mesh): 18 s on 4 vCPUs (AMD EPYC 9R45).", "Together these used 15 vCPU-hours.", "Its runs, timed or not, include those on the perfect crystal, but not any shared ones behind its element's energy."]}}